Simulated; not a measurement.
{"formula": "Cs2NaAu3(CN)6", "space_group": "P6_3/mmc", "property": "lattice thermal conductivity", "of": {"temperature_K": 300}, "method": {"name": "the phonons' Boltzmann equation with three-phonon, four-phonon and isotope scattering, and wave-like tunnelling between branches, on forces from r²SCAN", "program": "The DFT code, phono3py 4.13 and FourPhonon 1.3, with our own scripts for the force constants", "known_error": "In our tests near 300 K, some in PBEsol, crystals that were too anharmonic for this method or had imaginary modes came out at 0.3 to 4 times the measured value."}, "notes": ["The crystal is taken as perfectly ordered, and any mixing of its elements on one kind of site, as in a solid solution, would usually lower the conductivity, and greatly if their masses differ widely.", "Wavevectors q are in the reciprocal axes of the conventional cell.", "The values leave out spin–orbit coupling.", "The remaining notes are on the crystal's structure and ground state.", "The gap in r²SCAN is typically 20 to 30% too narrow, by our tests.", "With spin–orbit coupling a gap in r²SCAN is usually too narrow, so it needn't be nearer the real one than the gap without."], "caution": "Some of these results are doubtful; see the notes after them.", "values": {"conductivity_W_per_m_K": null}, "structure": {"cell": {"a": 6.981, "c": 18.354}, "sites": [["Cs", "4f", "1/3", "2/3", 0.0594], ["Na", "2a", 0, 0, 0], ["Au", "6h", 0.8288, 0.6576, 0.25], ["C", "12k", 0.1685, 0.337, 0.6424], ["N", "12k", 0.1644, 0.3288, 0.5792]], "relaxed_in": "r²SCAN", "starting_structure": "a calculated one from the Materials Project"}, "ground_state": {"method": "r²SCAN", "program": "dft", "energy_above_hull_meV_per_atom": 104, "magnetic_order": "none"}, "notes_on_the_results": {"notes": ["The conductivity isn't settled, since the calculation gives its phonons a mean width of 40.6% of their frequencies, counting none as over 100%, which is too wide for the method, whose limit is 8%. That width may be the method's error, since the crystal has stiff bonds, with phonons up to 2222 cm⁻¹, and where such bonds swing, as in a molecular ion, this method can overstate four-phonon scattering. Without four-phonon scattering, whose calculated rates are unsure once they are so high, the mean width would be 5.3%. The fitted force constants give no imaginary phonon.", "The solution itself came to 1.13 W/(m K), as a mean over directions. That and the figures below may be far off, and count as no values. In our tests, crystals that were too anharmonic mostly came out at 0.4 to 0.9 times their measured conductivities, but CuI at 4 times. The force constants were fitted to the forces in 40 randomly displaced supercells, with Born charges found by perturbation theory with r²SCAN.", "By direction, the solution came to 0.19 W/(m K) in the plane of a and b, and 3.00 along c.", "The heat capacity is 1.52 MJ/(m³ K). In displacements as large as classical thermal motion's, the cubic forces are 18% of the harmonic ones. The strongest bonds set that figure, which says little of a loosely held atom. Over all the modes, most of which carry little heat, the phonons' widths are on average 40.6% of their frequencies, and would be 5.3% without four-phonon scattering. Four-phonon collisions make 63% of the scattering of those that carry the heat.", "Half of the heat is carried by phonons below 21 cm⁻¹, and nine tenths below 106, in a spectrum that reaches 2222 and whose widest gap runs from 471 to 2190. Half is carried by free paths of over 7.2 nm, in modes that hold 0.54% of the heat capacity. Half is carried by phonons that are faster than 1.2 km/s, and half by those that live longer than 3.2 ps. These medians follow whichever modes still carry the heat, so more scattering can raise them. Those figures are of the mean over directions. In the worst one, half of the heat is carried by modes that hold 0.26% of the heat capacity, and the carriers' velocities have a median component that way of 0.82 km/s, and their lifetimes a median of 4.9 ps. In the best, those are 0.34%, 1.5 km/s and 2.8 ps.", "By frequency, in steps of 20 cm⁻¹ from zero, the shares of the heat are 43, 38, 5, 1, 2, 2, 1, 2 and 1%, with 4% above 180. By branch, counted from the lowest at each wavevector, the first 6 carry 21, 23, 12, 3, 18 and 0%, and the other 102 together 23%.", "These are the 8 modes with the largest shares of the heat on this mesh of 147 wavevectors, each with its number of equivalent wavevectors, its frequency, speed and lifetime, and their joint share: branch 5 at q = (1/7, 0, 1/3), ×12, 25 cm⁻¹, 3.0 km/s, 2.8 ps, 13.0%; branch 3 at q = (1/7, 0, 0), ×6, 16 cm⁻¹, 1.8 km/s, 7.1 ps, 7.2%; branch 1 at q = (1/7, 0, 0), ×6, 5 cm⁻¹, 0.76 km/s, 38 ps, 6.8%; branch 2 at q = (1/7, 0, 1/3), ×12, 16 cm⁻¹, 1.5 km/s, 5.0 ps, 5.5%; branch 2 at q = (1/7, 0, 0), ×6, 10 cm⁻¹, 1.2 km/s, 12 ps, 5.3%; branch 2 at q = (2/7, 0, 1/3), ×12, 22 cm⁻¹, 1.7 km/s, 4.4 ps, 4.9%; branch 1 at q = (1/7, 0, 1/3), ×12, 12 cm⁻¹, 1.2 km/s, 4.9 ps, 3.6%; branch 5 at q = (0, 0, 1/3), ×2, 23 cm⁻¹, 3.5 km/s, 3.2 ps, 3.5%. The modes nearest Γ also stand for the longer waves that the mesh misses, so their shares, and those of the lowest frequencies, depend on the mesh. The four-phonon rates are sampled at random, so the lifetime and share of a mode that is scattered mostly that way can be far off.", "It would be 41% higher without four-phonon scattering, the same with one isotope of each element, and the same by relaxation times. Tunnelling between modes gives 88% of it, or 0.99 W/(m K), which is left out of the shares of the heat above. Our own correction for the longest sound waves, which phono3py's mesh samples poorly, gives 2% of the conductivity. In grains of 100 nm, whose walls scatter every phonon, it is 1.12 W/(m K), or 99% as much. That includes 0.99 W/(m K) of tunnelling, which was calculated again with the walls' scattering added to the modes' widths. Of the heat in those grains, tunnelling aside, half is carried below 21 cm⁻¹ and nine tenths below 113, and the lowest three branches carry 54%. With tunnelling, the conductivity within such a grain is 0.18 W/(m K) along a, 0.18 along b and 2.99 along c. Tunnelling isn't calculated again for the mean values without four-phonon scattering and with one isotope of each element, but is held at 0.99 W/(m K).", "By the fitted force constants, the lowest optical mode at Γ is 18 cm⁻¹, moving the atoms mostly perpendicular to c, with 68% of its kinetic energy on Cs and 20% on N; and the lowest mode of the waves that double the cell, at A, is 9 cm⁻¹, moving the atoms mostly perpendicular to c, with 47% of its kinetic energy on Au, 32% on Cs and 10% on N. Under 40 cm⁻¹ the fit can be off by tens of cm⁻¹, and can hide a weak instability. A mode can be low because its atoms are heavy, so these shares needn't show which atom is held most loosely.", "At 300 K its phonons are strongly damped. Heat then also shifts their frequencies, which is left out, and can change the value by a third or more. The widths and the four-phonon share may be too high, and the conductivity too low, since the crystal has stiff bonds, with phonons up to 2222 cm⁻¹, and where such bonds swing, as in a molecular ion, this method can overstate four-phonon scattering.", "In its harmonic spectrum, by frozen waves, a mode at Γ or on the zone's boundary is too soft, beside the calculation's noise, to be sure of its frequency or that it's real.", "The remaining notes are on the crystal's structure and ground state.", "The ground state's band edges weren't searched for again with spin–orbit coupling, so its gap with that may be too wide."]}, "run_times": {"this_property": ["Drawing of randomly displaced supercells: 4 s on 4 vCPUs (AMD EPYC).", "r²SCAN single point, 44 runs: from 9 s (108 atoms, 1 k-point) to 38 s (180 atoms, 2 k-points) on 16 vCPUs (AMD EPYC), summing to 16 min.", "r²SCAN DFPT permittivity and Born charges with their ground state (36 atoms, 32 k-points, further k-points of its own for the field's response): 89 s on 16 vCPUs (AMD EPYC).", "phono3py and FourPhonon, phonon Boltzmann transport with three-phonon scattering and randomly sampled four-phonon processes, after a fit of force constants to given forces (36 atoms, 147 three-phonon q-points): 3.9 min on 16 vCPUs (AMD EPYC).", "Together these used 5.7 vCPU-hours."]}}